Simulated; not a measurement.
{"formula": "In5Ga5Bi", "space_group": "P-6m2", "property": "plasma frequency and Fermi velocity", "method": {"name": "r²SCAN", "program": "The DFT code and BoltzTraP2 26.3.1", "known_error": "In our tests on 28 metals, its plasma frequencies missed the measured ones by 13% in the median and were mostly too high, most of all in the magnets Fe and FeSn, at 1.7 and 2.6 times the measured."}, "notes": ["BoltzTraP2 interpolated the bands from 3000 irreducible k-points. The sums over the Fermi surface are at 300 K, without spin–orbit coupling. The plasma frequency is Drude's, unscreened. All electrons are taken to have one mean free path λ, which isn't calculated. Correlations that make electrons heavier are left out."], "structure": {"cell": {"a": 5.745, "c": 9.286}, "sites": [["In", "1a", 0, 0, 0], ["In", "2h", "1/3", "2/3", 0.336], ["In", "2i", "2/3", "1/3", 0.1809], ["Ga", "2g", 0, 0, 0.2932], ["Ga", "3k", 0.8209, 0.1791, 0.5], ["Bi", "1c", "1/3", "2/3", 0]], "relaxed_in": "r²SCAN", "starting_structure": "a calculated one from the Alexandria database"}, "values": {"plasma_frequency_eV": 6.05, "rms_fermi_velocity_1e5_m_per_s": 9.68, "resistivity_times_mean_free_path_1e-16_ohm_m2": 14.1, "lowest_plasma_frequency_eV": 4.74, "highest_plasma_frequency_eV": 6.6, "resistivity_times_mean_free_path_along_best_axis_1e-16_ohm_m2": 12.4, "resistivity_times_mean_free_path_along_worst_axis_1e-16_ohm_m2": 19.4}, "ground_state": {"method": "r²SCAN", "program": "dft", "energy_above_hull_meV_per_atom": 104, "magnetic_order": "none"}, "notes_on_the_results": {"notes": ["The plasma frequency is 6.60 eV in the ab plane and 4.74 along c, with a root mean square of 6.05. On their own k-mesh, these sums have 0.36 states per eV and atom at the Fermi level.", "The resistivity times λ is 12.4 × 10⁻¹⁶ Ω m² in the ab plane and 19.4 along c, with a harmonic mean of 14.1."]}, "run_times": {"this_property": ["r²SCAN single point with band energies (11 atoms, 245 k-points, bands at 30 k-points): 26 s on 4 vCPUs (AMD EPYC).", "r²SCAN single point with band energies, 11 runs (11 atoms, 245 k-points): from 15 s (bands at 76 k-points) to 75 s (bands at 1,500 k-points) on 16 vCPUs (AMD EPYC), summing to 8.5 min.", "BoltzTraP2, band interpolation and Boltzmann transport, 6 runs (11 atoms, 8 bands): from 10 s (30 irreducible k-points) to 1.8 min (3,000 irreducible k-points) on 4 vCPUs (AMD EPYC), summing to 3.5 min.", "Together these used 2.5 vCPU-hours."]}}